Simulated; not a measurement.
{"formula": "Ca2Pd2Ag", "space_group": "C2/c", "property": "Bader charges", "method": {"name": "r²SCAN, with Bader's analysis of the density", "program": "our DFT code", "known_error": "In our tests on over 100 crystals, our DFT code's and VASP's mean charges of an element differed by 0.01 e in the median, and by about 0.3 e at most, in perchlorates, where our DFT code's match a calculation with all the electrons."}, "notes": ["A Bader charge is not an oxidation state: in a salt it's usually smaller, and in an alloy it also counts how the atoms share the space.", "Our own script averages the atoms' charges, and gives any maximum of the density on a bond between two like atoms of a non-metal or metalloid to those atoms.", "Electrons between the atoms, as in an electride, count as an atom's unless the density has a maximum there."], "caution": "The crystal's structure or ground state is in some doubt; see the notes after the results.", "values": {"mean_charges_e": {"Ca": 1.36, "Pd": -1.04, "Ag": -0.64}, "mean_basin_volumes_Å3": {"Ca": 14.4, "Pd": 26.7, "Ag": 26.2}}, "structure": {"cell": {"a": 9.907, "b": 5.558, "c": 8.182, "beta": 105.95}, "sites": [["Ca", "8f", 0.1503, 0.1473, 0.1507], ["Pd", "8f", 0.1313, 0.365, 0.5001], ["Ag", "4e", 0, 0.6808, 0.25]], "relaxed_in": "r²SCAN", "starting_structure": "a calculated one from the Alexandria database"}, "ground_state": {"method": "r²SCAN", "program": "our DFT code", "energy_above_hull_meV_per_atom": 13, "magnetic_order": "none"}, "notes_on_the_results": {"notes": ["The remaining notes are on the crystal's structure and ground state.", "The crystal lies 13 meV per atom above another structure of this formula, one from the Materials Project in space group Immm."]}, "run_times": {"this_property": ["Our DFT code, r²SCAN single point with Bader charges (10 atoms, 405 k-points): 15 s on 16 vCPUs (Intel Xeon)."]}}